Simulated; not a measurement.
{"formula": "Be2B", "space_group": "Fm-3m", "property": "the thermal expansion, the Grüneisen parameter, and the volume and bulk modulus when warm", "method": {"name": "quasi-harmonic phonons, starting from the crystal as relaxed in r²SCAN", "program": "The DFT code; the learned potential PET-OMAD; the learned potential PET-MAD; the learned potential PET-OMat", "settings": {"functional": "PBEsol", "axes": false}, "run_in": "PBEsol", "by_quantity": ["bulk modulus: PBEsol, Reuss's bound at 300 K, on the crystal relaxed again in that", "Grüneisen parameter, linear thermal expansion: PBEsol, quasi-harmonic to first order, at 300 K, on the crystal relaxed again in that", "heat capacity: PBEsol, quasi-harmonic to first order, at constant pressure, with the electrons' part, if any, at 300 K, on the crystal relaxed again in that", "mean linear thermal expansion: PBEsol, quasi-harmonic to first order, on the crystal relaxed again in that"], "in_general": "Phonons at a few wavevectors are calculated with the crystal pulled and pushed, after relaxing it in the chosen functional. Grüneisen's relation gives the expansion, at the volume of 0 K. Further anharmonicity and magnetic disorder are left out. For 50 simple crystals at 300 K, PBEsol and r²SCAN were typically 5–10% off measurement, and one time in ten a quarter off (Adachi, 2009; Corruccini and Gniewek, 1961; others). The DFT code gives the forces and stresses. Our own scripts take the compliance and the phonons by finite differences, and sum over the modes. Learned potentials, on structures that they relaxed, usually guide the choice of wavevectors and swelling.", "caveats": ["Learned potentials only chose its wavevectors and screened its stability.", "This first-order formula was chosen here over the full quasi-harmonic one because it matched measured expansions better, and this crystal may have been among those compared."]}, "values": {"mean_linear_thermal_expansion_at_300_K_by_PBEsol_in_10⁻⁶/K": 8.7, "mean_linear_thermal_expansion_from_300_to_1000_K_by_PBEsol_in_10⁻⁶/K": 12.5, "mean_Grüneisen_parameter_at_300_K_by_PBEsol": 1.13, "thermal_pressure_coefficient_at_300_K_by_PBEsol_in_MPa/K": 3.67, "Reuss_bulk_modulus_at_300_K_by_PBEsol_in_GPa": "140.3 (and 147.8 at 0 K without vibrations)", "heat_capacity_at_constant_pressure_at_300_K_by_PBEsol_in_J/(K·mol_of_atoms)": 15.8, "volume_at_300_K_with_vibrations_by_PBEsol_in_Å³_per_atom": "8.02 (and 7.87 without them)", "mean_linear_thermal_expansion_at_300_K_in_the_full_quasi-harmonic_approximation_by_PBEsol_in_10⁻⁶/K": 8.9, "share_of_the_positive_part_of_the_expansion_at_300_K_that_modes_with_a_negative_Grüneisen_parameter_cancel_by_PBEsol_in_%": 0}, "structure": {"cell": {"a": 4.571}, "sites": [["Be", "8c", 0.25, 0.25, 0.25], ["B", "4a", 0, 0, 0]], "relaxed_in": "r²SCAN", "starting_structure": "a measured one from the Crystallography Open Database"}, "notes_on_the_results": {"notes": ["Thermal expansion, quasi-harmonic to first order, in the DFT code with PBEsol, after relaxing the crystal again in that method, to 7.87 Å³ per atom. The phonons are frozen waves at 2 special wavevectors, in supercells of up to 12 atoms, with the crystal pulled and pushed by up to 0.8%. The wavevectors were chosen by the learned potentials PET-OMAD and PET-MAD, which give 7.7 and 11.0 × 10⁻⁶/K for the mean coefficient, on structures that the potentials relaxed and DFT didn't. In our tests such a set typically missed a denser one's mean coefficient by 1%, and one time in ten by 4%.", "At 300 K the mean linear coefficient is 8.7 × 10⁻⁶/K. The mean coefficient is 0.8 at 100 K, 5.1 at 200 K, 10.7 at 400 K, 11.9 at 500 K, 13.2 at 700 K, 13.9 at 1000 K and 14.3 at 1300 K, and averages 12.5 from 300 to 1000 K. The modes and the stiffness are kept as at 0 K, so a real crystal's coefficient usually rises further when hot.", "At 300 K the coefficient is the mean Grüneisen parameter, 1.13, times the heat capacity, 3.25 J/(K cm³), over three times the bulk modulus, 141.4 GPa by Reuss's bound, all at the volume that zero-point motion gives at 0 K. The first two multiply to the thermal pressure coefficient, by which the pressure rises at fixed volume: 3.67 MPa/K. The full quasi-harmonic approximation, which lets the crystal soften as it swells and here, as a simplification, takes each frequency as a straight line in the strain, gives 8.9 × 10⁻⁶/K, which is no surer.", "The lowest third of the modes, at 371 cm⁻¹ on average and with 75% of their kinetic energy on Be, have a Grüneisen parameter of 0.86, and add 2.7 × 10⁻⁶/K to the mean coefficient. For the middle third (496 cm⁻¹, 90% on Be) those are 1.25 and 3.2, and for the highest (665 cm⁻¹, 65% on B) 1.43 and 2.6. In our test, a finer set of wavevectors typically moved such a parameter by under 0.1, but by up to 0.4, and a frequency by up to 6%. The electrons add 0.1 × 10⁻⁶/K to the mean coefficient. No mode at these wavevectors has a negative Grüneisen parameter.", "Zero-point motion changes the static crystal's volume by +1.66%, and warming to 300 K by a further +0.30%, which makes 8.02 Å³ per atom. That takes the bulk modulus from the static crystal's 147.8 GPa to 140.3. The heat capacity at 300 K is 15.7 J/(K·mol of atoms) at constant volume, and 15.8 at constant pressure. Of each, 0.2 is the electrons'.", "The calculated modes' frequencies follow, in cm⁻¹ at the volume of 0 K, with each one's Grüneisen parameter under an even pressure in brackets. At q = (1/4, 1/4, 1/4), which stands for 25.0% of the zone: 2 × 219 (0.61), 353 (0.97), 470 (1.34), 2 × 478 (1.67), 627 (1.48), 2 × 687 (1.42). At q = (3/4, 1/4, 1/4), which stands for 75.0% of the zone: 377 (0.90), 387 (0.66), 456 (1.24), 459 (1.24), 511 (0.98), 536 (1.20), 641 (1.25), 676 (1.50), 678 (1.52). Here q is in the reciprocal axes of the conventional cell.", "In DFT the crystal is stable at the wavevectors that were calculated, near the volume that zero-point motion gives it, and hasn't been tested elsewhere. The electrons are smeared by 0.25 eV, which can hide an instability that comes from states near the Fermi level. The crystal is stable throughout the zone in the learned potentials PET-OMAD, PET-MAD and PET-OMat, on structures that the potentials relaxed and DFT didn't. Left out are defects, melting and other changes of phase, and any anharmonicity beyond the modes' shift with strain."], "on_the_method": {"caveats": ["The wavevectors were chosen by the learned potentials PET-OMAD and PET-MAD, which give 7.7 and 11.0 × 10⁻⁶/K for the mean coefficient, on structures that the potentials relaxed and DFT didn't. In our tests such a set typically missed a denser one's mean coefficient by 1%, and one time in ten by 4%.", "For the middle third (496 cm⁻¹, 90% on Be) those are 1.25 and 3.2, and for the highest (665 cm⁻¹, 65% on B) 1.43 and 2.6. In our test, a finer set of wavevectors typically moved such a parameter by under 0.1, but by up to 0.4, and a frequency by up to 6%."]}}, "run_times": {"this_calculation": ["PBEsol single point, 17 runs: from 1 s (3 atoms, 7×7×7 k-mesh) to 10 s (12 atoms, 300 k-points) on 4 vCPUs, summing to 93 s.", "PBEsol relaxation, 2 runs (3 atoms, 4 steps): 1 s (12×12×12 k-mesh) and 3 s (21×21×21 k-mesh) on 4 vCPUs (AMD EPYC).", "The learned potential PET-OMAD, relaxation, and quasi-harmonic phonons in supercells (3-atom unit cell): 36 s on 4 vCPUs (AMD EPYC).", "The learned potential PET-MAD, relaxation, and quasi-harmonic phonons in supercells (3-atom unit cell): 57 s on 4 vCPUs (AMD EPYC).", "The learned potential PET-OMat, relaxation, and quasi-harmonic phonons in supercells (3-atom unit cell): 38 s on 4 vCPUs (AMD EPYC).", "Together these used 15 vCPU-minutes."]}}